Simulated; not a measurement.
{"formula": "YTiGe3", "space_group": "P6_3/mmc", "property": "relaxed structure and formation energy", "method": {"name": "r²SCAN", "program": "dft", "known_error": "On alloys and other crystals with few anions or none in our tests, it missed measured formation enthalpies by 0.05 eV per atom and volumes by 1.5% on average. Its competing phases and elements may have used any of our builds. Put on one zero, their energies agreed within 0.13 meV per atom in nine of ten, but about one magnetic run in fifty ended in another state."}, "notes": ["A learned potential took the relaxation's first steps, and DFT finished it. No distortion of lower symmetry was looked for, except any that an order of spins or orbitals brings, so the crystal may be unstable against one.", "The hull is built from a list of measured and predicted phases of these elements, in the same method. Most of those were relaxed by a learned potential and then loosely by DFT, which in a few left the potential's cell as it was.", "In our tests the cohesive energies of 22 transition metals missed by 0.4 eV per atom on average, and a compound carries its elements' errors in proportion.", "The states at the Fermi level are averaged over about 0.1 eV.", "The formation energy is relative to hcp Y (ferromagnetic in r²SCAN, unlike the real metal; the moments lower that metal by about 40 meV per Y atom), ω-Ti (lower in r²SCAN than its usual form) and diamond Ge.", "Our list of phases has no other structure of this formula, so none was compared."], "values": {"formation_energy_eV_per_atom": -0.644, "energy_above_hull_meV_per_atom": 34, "cohesive_energy_eV_per_atom": 4.73, "band_gap_eV": 0.0, "states_at_fermi_level_per_eV_per_atom": 0.24, "unenhanced_sommerfeld_coefficient_mJ_per_K2_per_mol_of_atoms": 0.58, "density_g_per_cm3": 6.11, "volume_Å3_per_atom": 19.27, "magnetic_order": "none", "dimensions_of_bonding": 3, "is_polar": false, "nearest_neighbours_Å": {"Ge–Ge": 2.51, "Ti–Ge": 2.57, "Y–Ge": 3.11}, "neighbours": {"Y": "12 Ge (6 at 3.11 and 6 at 3.25 Å) [distorted anticuboctahedron]", "Ti": "6 Ge at 2.57 Å and 2 Ti at 2.91 Å", "Ge": "2 Ge at 2.51 Å, 2 Ti at 2.57 Å and 4 Y (2 at 3.11 and 2 at 3.25 Å)"}, "shortest_distances_of_other_pairs_Å": {"Y–Ti": 3.86}, "lowest_mixture_of_other_formulas": [{"formula": "Y3Ge5", "space_group": "Fdd2", "share_of_atoms": 0.533, "formation_energy_eV_per_atom": -0.774, "structure_is_from": "the Materials Project"}, {"formula": "Ti5Ge4", "space_group": "Pnma", "share_of_atoms": 0.36, "formation_energy_eV_per_atom": -0.737, "structure_is_from": "the Materials Project"}, {"formula": "Ge", "share_of_atoms": 0.107}], "energy_above_that_mixture_meV_per_atom": 34}, "structure": {"cell": {"a": 6.188, "c": 5.813}, "sites": [["Y", "2c", "1/3", "2/3", 0.25], ["Ti", "2a", 0, 0, 0], ["Ge", "6h", 0.8017, 0.6034, 0.25]], "relaxed_in": "r²SCAN", "before_relaxation": {"source": "a calculated one from the Alexandria database", "space_group": "P6_3/mmc", "cell": {"a": 6.238, "c": 5.805}, "sites": [["Y", "2c", "1/3", "2/3", 0.25], ["Ti", "2a", 0, 0, 0], ["Ge", "6h", 0.8027, 0.6054, 0.25]]}}, "notes_on_the_results": {"notes": ["The relaxed crystal is itself among the listed phases, one built by analogy with a form of CeTiGe₃.", "No lower state came from starting with parallel spins.", "Its electrons could fill whole bands, but these overlap the next by at least 1.09 eV."]}, "run_times": {"relaxation_and_ground_state": ["The learned potential PET-MAD, first guess at the structure, which DFT may not use (10 atoms): 11 s on 4 vCPUs (AMD EPYC).", "r²SCAN single point, 5 runs (10 atoms): from 10 s (6×6×6 k-mesh, light settings) to 17 s (576 k-points) on 4 vCPUs (AMD EPYC), summing to 64 s.", "r²SCAN relaxation (10 atoms, 252 k-points, 6 steps): 20 s on 4 vCPUs (AMD EPYC).", "r²SCAN single point with band energies (10 atoms, 7×7×7 k-mesh, bands at 132 k-points): 9 s on 16 vCPUs (AMD EPYC).", "Together these used 8.7 vCPU-minutes."]}}